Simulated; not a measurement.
{"formula": "Cs2Pd3USe6", "space_group": "Fmmm", "property": "infrared spectrum", "method": {"name": "PBEsol+U (U = 4 eV on uranium), from the harmonic vibrations at Γ and the Born charges", "program": "dft", "known_error": "In our tests of r²SCAN on 200 measured infrared and Raman lines of 41 crystals, half of the frequencies were within 1.6% and nine in ten within 7%, soft ones worst, but no intensity was compared with a measurement; none of those tests was on a magnet or was in PBEsol+U."}, "notes": ["By symmetry, the optical modes are 10Ag + 8B1g + 9B2g + 9B3g, seen in Raman spectra alone; 10B1u + 9B2u + 9B3u, seen in infrared spectra alone; and 5Au, seen in neither.", "Only a few kinds of bond are examined in naming a mode's motion, so it may also stretch others.", "The lines are at their harmonic, transverse frequencies. Stability away from Γ wasn't calculated. Intensities are areas, averaged over directions and for a mole of the formula as it's written. A relative one has the largest as 100, and is null where symmetry forbids the line. Brackets give the direction of the field that is absorbed. Only the main shares of the kinetic energy are given.", "The values leave out spin–orbit coupling.", "The remaining notes are on the crystal's structure and ground state.", "A partly filled 5f shell has several states in r²SCAN, and a calculation can end in one that is up to 0.1 eV per atom above the lowest, with another gap and another ranking of the magnetic orders.", "The ground state's moments on uranium are the spins alone, without the orbital moments that spin–orbit coupling brings. The real moments on uranium, and their order, may be quite different, or they may vanish.", "r²SCAN puts the filled 5f levels of uranium too high and the empty ones too low, so the real gap may be much wider than r²SCAN's.", "r²SCAN+rVV10 can choose the wrong magnetic order, or give one to a crystal that really has none."], "caution": "Some of these results are doubtful; see the notes after them.", "values": {"infrared_active_lines": 28, "strongest_line_cm-1": 163, "its_intensity_km_per_mol": 153, "total_intensity_km_per_mol": 730, "highest_polar_longitudinal_frequency_cm-1": 257, "lines": [{"frequency_cm-1": 22, "symmetry": "B2u (∥ b)", "relative_intensity": 15, "raman_active": false, "kinetic_energy": "Cs 90%"}, {"frequency_cm-1": 24, "symmetry": "Ag", "relative_intensity": null, "raman_active": true, "kinetic_energy": "Cs 100%"}, {"frequency_cm-1": 39, "symmetry": "B2g", "relative_intensity": null, "raman_active": true, "kinetic_energy": "Se 41%, Pd 28%, U 27%", "motion": "bends Pd₆Se₁₂ groups"}, {"frequency_cm-1": 40, "symmetry": "B1g", "relative_intensity": null, "raman_active": true, "kinetic_energy": "Cs 73%, Se 17%"}, {"frequency_cm-1": 40, "symmetry": "Ag", "relative_intensity": null, "raman_active": true, "kinetic_energy": "Se 38%, U 35%, Pd 26%", "motion": "bends Pd₆Se₁₂ groups"}, {"frequency_cm-1": 40, "symmetry": "B3g", "relative_intensity": null, "raman_active": true, "kinetic_energy": "Cs 46%, Se 33%, Pd 20%"}, {"frequency_cm-1": 42, "symmetry": "B3u (∥ a)", "relative_intensity": 15, "raman_active": false, "kinetic_energy": "Cs 91%"}, {"frequency_cm-1": 42, "symmetry": "B2g", "relative_intensity": null, "raman_active": true, "kinetic_energy": "Se 61%, Pd 36%", "motion": "turns Pd₆Se₁₂ groups"}, {"frequency_cm-1": 47, "symmetry": "B3g", "relative_intensity": null, "raman_active": true, "kinetic_energy": "Cs 43%, U 32%, Se 23%"}, {"frequency_cm-1": 50, "symmetry": "B3g", "relative_intensity": null, "raman_active": true, "kinetic_energy": "Cs 34%, Se 31%, U 25%"}, {"frequency_cm-1": 50, "symmetry": "B1u (∥ c)", "relative_intensity": 22, "raman_active": false, "kinetic_energy": "Cs 85%"}, {"frequency_cm-1": 51, "symmetry": "B1g", "relative_intensity": null, "raman_active": true, "kinetic_energy": "Cs 74%, Se 16%"}, {"frequency_cm-1": 56, "symmetry": "B1u (∥ c)", "relative_intensity": 0, "raman_active": false, "kinetic_energy": "Cs 56%, U 26%"}, {"frequency_cm-1": 57, "symmetry": "B3u (∥ a)", "relative_intensity": 0, "raman_active": false, "kinetic_energy": "Cs 66%, U 19%"}, {"frequency_cm-1": 60, "symmetry": "B2g", "relative_intensity": null, "raman_active": true, "kinetic_energy": "Cs 66%, U 20%"}, {"frequency_cm-1": 65, "symmetry": "B1g", "relative_intensity": null, "raman_active": true, "kinetic_energy": "Se 39%, Cs 34%, Pd 26%"}, {"frequency_cm-1": 67, "symmetry": "B2u (∥ b)", "relative_intensity": 0, "raman_active": false, "kinetic_energy": "Se 45%, U 42%"}, {"frequency_cm-1": 71, "symmetry": "B2u (∥ b)", "relative_intensity": 25, "raman_active": false, "kinetic_energy": "Cs 55%, Se 28%, Pd 17%"}, {"frequency_cm-1": 71, "symmetry": "B3g", "relative_intensity": null, "raman_active": true, "kinetic_energy": "Cs 74%, Se 15%"}, {"frequency_cm-1": 75, "symmetry": "B3u (∥ a)", "relative_intensity": 45, "raman_active": false, "kinetic_energy": "Pd 37%, Se 28%, U 21%"}, {"frequency_cm-1": 75, "symmetry": "Au", "relative_intensity": null, "raman_active": false, "kinetic_energy": "Se 64%, Pd 36%", "motion": "bends Pd₆Se₁₂ groups"}, {"frequency_cm-1": 75, "symmetry": "Ag", "relative_intensity": null, "raman_active": true, "kinetic_energy": "Pd 43%, U 36%, Se 21%", "motion": "bends Pd₆Se₁₂ groups"}, {"frequency_cm-1": 81, "symmetry": "B3u (∥ a)", "relative_intensity": 19, "raman_active": false, "kinetic_energy": "Pd 77%", "motion": "bends Pd₆Se₁₂ groups"}, {"frequency_cm-1": 83, "symmetry": "B2g", "relative_intensity": null, "raman_active": true, "kinetic_energy": "Pd 52%, U 21%, Cs 20%", "motion": "bends Pd₆Se₁₂ groups"}, {"frequency_cm-1": 84, "symmetry": "B1u (∥ c)", "relative_intensity": 46, "raman_active": false, "kinetic_energy": "Cs 33%, Se 29%, U 19%"}, {"frequency_cm-1": 84, "symmetry": "B2u (∥ b)", "relative_intensity": 12, "raman_active": false, "kinetic_energy": "Se 44%, Pd 29%, Cs 27%", "motion": "bends Pd₆Se₁₂ groups"}, {"frequency_cm-1": 94, "symmetry": "Ag", "relative_intensity": null, "raman_active": true, "kinetic_energy": "Pd 93%", "motion": "bends Pd₆Se₁₂ groups"}, {"frequency_cm-1": 96, "symmetry": "B1g", "relative_intensity": null, "raman_active": true, "kinetic_energy": "Se 52%, Pd 30%, Cs 18%", "motion": "bends Pd₆Se₁₂ groups"}, {"frequency_cm-1": 97, "symmetry": "Ag", "relative_intensity": null, "raman_active": true, "kinetic_energy": "Pd 60%, Se 38%", "motion": "bends Pd₆Se₁₂ groups"}, {"frequency_cm-1": 99, "symmetry": "B1u (∥ c)", "relative_intensity": 3, "raman_active": false, "kinetic_energy": "Se 69%, Pd 27%", "motion": "bends Pd₆Se₁₂ groups"}, {"frequency_cm-1": 99, "symmetry": "B2g", "relative_intensity": null, "raman_active": true, "kinetic_energy": "Se 44%, Pd 43%", "motion": "bends Pd₆Se₁₂ groups"}, {"frequency_cm-1": 103, "symmetry": "B3u (∥ a)", "relative_intensity": 3, "raman_active": false, "kinetic_energy": "Pd 84%", "motion": "bends Pd₆Se₁₂ groups"}, {"frequency_cm-1": 104, "symmetry": "B1u (∥ c)", "relative_intensity": 1, "raman_active": false, "kinetic_energy": "Pd 81%", "motion": "bends Pd₆Se₁₂ groups"}, {"frequency_cm-1": 131, "symmetry": "B3g", "relative_intensity": null, "raman_active": true, "kinetic_energy": "Se 98%", "motion": "bends Pd₆Se₁₂ groups"}, {"frequency_cm-1": 132, "symmetry": "B1g", "relative_intensity": null, "raman_active": true, "kinetic_energy": "Se 97%"}, {"frequency_cm-1": 137, "symmetry": "B2u (∥ b)", "relative_intensity": 0, "raman_active": false, "kinetic_energy": "Se 99%", "motion": "bends Pd₆Se₁₂ groups"}, {"frequency_cm-1": 139, "symmetry": "Au", "relative_intensity": null, "raman_active": false, "kinetic_energy": "Se 99%", "motion": "bends Pd₆Se₁₂ groups"}, {"frequency_cm-1": 154, "symmetry": "Au", "relative_intensity": null, "raman_active": false, "kinetic_energy": "Se 100%", "motion": "stretches Pd–Se antisymmetrically"}, {"frequency_cm-1": 155, "symmetry": "B2u (∥ b)", "relative_intensity": 2, "raman_active": false, "kinetic_energy": "Se 56%, U 35%", "motion": "stretches U–Se"}, {"frequency_cm-1": 163, "symmetry": "B3g", "relative_intensity": null, "raman_active": true, "kinetic_energy": "Se 80%, U 17%"}, {"frequency_cm-1": 163, "symmetry": "B1u (∥ c)", "relative_intensity": 100, "raman_active": false, "kinetic_energy": "Se 81%, U 18%", "motion": "stretches U–Se"}, {"frequency_cm-1": 164, "symmetry": "Ag", "relative_intensity": null, "raman_active": true, "kinetic_energy": "Se 88%", "motion": "bends Pd₆Se₁₂ groups"}, {"frequency_cm-1": 166, "symmetry": "B2g", "relative_intensity": null, "raman_active": true, "kinetic_energy": "Se 82%"}, {"frequency_cm-1": 167, "symmetry": "B3u (∥ a)", "relative_intensity": 91, "raman_active": false, "kinetic_energy": "Se 80%, U 17%", "motion": "stretches U–Se"}, {"frequency_cm-1": 168, "symmetry": "B1g", "relative_intensity": null, "raman_active": true, "kinetic_energy": "Se 98%", "motion": "stretches Pd–Se antisymmetrically"}, {"frequency_cm-1": 169, "symmetry": "B3g", "relative_intensity": null, "raman_active": true, "kinetic_energy": "Se 90%", "motion": "stretches Pd–Se antisymmetrically"}, {"frequency_cm-1": 171, "symmetry": "Ag", "relative_intensity": null, "raman_active": true, "kinetic_energy": "Se 88%", "motion": "bends Pd₆Se₁₂ groups"}, {"frequency_cm-1": 176, "symmetry": "B1u (∥ c)", "relative_intensity": 3, "raman_active": false, "kinetic_energy": "Se 90%", "motion": "bends Pd₆Se₁₂ groups"}, {"frequency_cm-1": 178, "symmetry": "B2u (∥ b)", "relative_intensity": 0, "raman_active": false, "kinetic_energy": "Se 97%", "motion": "stretches Pd–Se"}, {"frequency_cm-1": 180, "symmetry": "B3u (∥ a)", "relative_intensity": 6, "raman_active": false, "kinetic_energy": "Se 94%", "motion": "stretches Pd–Se"}, {"frequency_cm-1": 185, "symmetry": "Au", "relative_intensity": null, "raman_active": false, "kinetic_energy": "Se 99%", "motion": "stretches Pd–Se"}, {"frequency_cm-1": 191, "symmetry": "B3g", "relative_intensity": null, "raman_active": true, "kinetic_energy": "Se 84%, U 16%", "motion": "stretches Pd–Se"}, {"frequency_cm-1": 192, "symmetry": "B2g", "relative_intensity": null, "raman_active": true, "kinetic_energy": "Se 80%", "motion": "stretches U–Se"}, {"frequency_cm-1": 193, "symmetry": "Ag", "relative_intensity": null, "raman_active": true, "kinetic_energy": "Se 83%", "motion": "stretches Pd–Se"}, {"frequency_cm-1": 202, "symmetry": "B1u (∥ c)", "relative_intensity": 21, "raman_active": false, "kinetic_energy": "Se 85%", "motion": "stretches Pd–Se"}, {"frequency_cm-1": 207, "symmetry": "B3u (∥ a)", "relative_intensity": 17, "raman_active": false, "kinetic_energy": "Se 89%", "motion": "stretches Pd–Se"}, {"frequency_cm-1": 210, "symmetry": "Ag", "relative_intensity": null, "raman_active": true, "kinetic_energy": "Se 99%", "motion": "stretches Pd–Se symmetrically"}, {"frequency_cm-1": 225, "symmetry": "B1g", "relative_intensity": null, "raman_active": true, "kinetic_energy": "Pd 64%, Se 36%", "motion": "stretches Pd–Se antisymmetrically"}, {"frequency_cm-1": 228, "symmetry": "Au", "relative_intensity": null, "raman_active": false, "kinetic_energy": "Pd 61%, Se 39%", "motion": "stretches Pd–Se antisymmetrically"}, {"frequency_cm-1": 235, "symmetry": "B2u (∥ b)", "relative_intensity": 0, "raman_active": false, "kinetic_energy": "Pd 60%, Se 40%", "motion": "stretches Pd–Se"}, {"frequency_cm-1": 235, "symmetry": "B2g", "relative_intensity": null, "raman_active": true, "kinetic_energy": "Pd 64%, Se 36%", "motion": "stretches Pd–Se antisymmetrically"}, {"frequency_cm-1": 237, "symmetry": "B3u (∥ a)", "relative_intensity": 6, "raman_active": false, "kinetic_energy": "Pd 62%, Se 37%", "motion": "stretches Pd–Se antisymmetrically"}, {"frequency_cm-1": 239, "symmetry": "B1u (∥ c)", "relative_intensity": 4, "raman_active": false, "kinetic_energy": "Pd 61%, Se 38%", "motion": "stretches Pd–Se"}, {"frequency_cm-1": 241, "symmetry": "Ag", "relative_intensity": null, "raman_active": true, "kinetic_energy": "Pd 61%, Se 38%", "motion": "stretches Pd–Se"}, {"frequency_cm-1": 243, "symmetry": "B3g", "relative_intensity": null, "raman_active": true, "kinetic_energy": "Pd 54%, Se 46%", "motion": "stretches Pd–Se"}, {"frequency_cm-1": 246, "symmetry": "B2g", "relative_intensity": null, "raman_active": true, "kinetic_energy": "Pd 61%, Se 38%", "motion": "stretches Pd–Se"}, {"frequency_cm-1": 247, "symmetry": "B1u (∥ c)", "relative_intensity": 1, "raman_active": false, "kinetic_energy": "Pd 62%, Se 37%", "motion": "stretches Pd–Se"}, {"frequency_cm-1": 248, "symmetry": "B1g", "relative_intensity": null, "raman_active": true, "kinetic_energy": "Pd 55%, Se 45%", "motion": "stretches Pd–Se"}, {"frequency_cm-1": 256, "symmetry": "B2u (∥ b)", "relative_intensity": 18, "raman_active": false, "kinetic_energy": "Pd 49%, Se 49%", "motion": "stretches Pd–Se"}]}, "structure": {"cell": {"a": 10.11, "b": 15.603, "c": 17.588}, "sites": [["Cs", "8f", 0.25, 0.25, 0.25], ["Cs", "8h", 0, 0.1969, 0], ["Pd", "8g", 0.3285, 0, 0], ["Pd", "16n", 0.1642, 0, 0.1591], ["U", "8i", 0, 0, 0.3326], ["Se", "16m", 0, 0.1077, 0.2002], ["Se", "32p", 0.1904, 0.11, 0.4001]], "relaxed_in": "r²SCAN+rVV10", "starting_structure": "a measured one from the Crystallography Open Database"}, "ground_state": {"method": "r²SCAN+rVV10", "program": "dft", "energy_above_hull_meV_per_atom": 0, "magnetic_order": "ferromagnetic", "kind_of_order_is_decided_in_this_method": false}, "notes_on_the_results": {"notes": ["In r²SCAN+rVV10 the gap is under 0.3 eV, so the crystal was relaxed again in PBEsol+U, with a U of 4 eV on uranium. These results are for that crystal, and the structure that is given is the one from which it began. The new cell is 0.7% smaller, and its gap on the k-mesh is 0.83 eV.", "The second strongest line, at 167 cm⁻¹, is 91% as strong as the strongest, so a small error could make them change places.", "The Born charges, as means over directions and each element's atoms, are 1.54 for Cs, −0.23 for Pd, 4.24 for U and −1.10 for Se. A line's dipole needn't follow from the mean Born charges, since their principal values run from 1.07 to 2.30 for Cs, from −0.60 to 0.08 for Pd, from 0.74 to 6.01 for U and from −1.73 to −0.74 for Se.", "The remaining notes are on the crystal's structure and ground state.", "The magnetic order is undecided, since the lowest states are too close to rank with confidence.", "The gap depends on the order: in r²SCAN+rVV10 and on the same k-points, another state, with opposed spins and no net moment, has a gap that is 0.10 eV wider.", "The ground state's band edges weren't searched for again with spin–orbit coupling, so its gap with that may be too wide."]}, "run_times": {"this_property": ["PBEsol+U single point, 4 runs (24 atoms, spin-polarised): from 49 s (2×2×2 k-mesh, light settings) to 2.8 min (16 k-points) on 4 vCPUs (Intel Xeon), summing to 6.7 min.", "PBEsol+U single point (24 atoms, 4×4×4 k-mesh, spin-polarised): 2.2 min on 16 vCPUs (Intel Xeon).", "PBEsol+U search for the lowest filling of the orbitals, 2 runs (24 atoms, 4 k-points, spin-polarised, light settings): 60 s to 3.8 min each on 4 vCPUs (Intel Xeon).", "PBEsol+U relaxation (24 atoms, 32 k-points, spin-polarised, 8 steps): 8.3 min on 16 vCPUs (Intel Xeon).", "PBEsol+U single point with band energies, 3 runs (24 atoms, 4×4×4 k-mesh, spin-polarised): from 87 s (bands at 34 k-points) to 2.1 min (bands at 65 k-points) on 16 vCPUs (Intel Xeon), summing to 5.2 min.", "PBEsol+U DFPT Γ-point phonons, permittivity and Born charges with their ground state (24 atoms, 32 k-points, spin-polarised): 3.0 h on 32 vCPUs (Intel Xeon).", "PBEsol+U DFPT Γ-point phonons with their ground state (24 atoms, 189 k-points, spin-polarised): 6.3 h on 32 vCPUs (Intel Xeon).", "Together these used 302 vCPU-hours."]}}